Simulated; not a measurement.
{"formula": "SrLaSn2", "space_group": "Pmc2_1", "property": "Bader charges", "method": {"name": "r²SCAN, with Bader's analysis of the density", "program": "our DFT code", "known_error": "In our tests on over 100 crystals, our DFT code's and VASP's mean charges of an element differed by 0.01 e in the median, and by about 0.3 e at most, in perchlorates, where our DFT code's match a calculation with all the electrons."}, "notes": ["A Bader charge is not an oxidation state: in a salt it's usually smaller, and in an alloy it also counts how the atoms share the space.", "Our own script averages the atoms' charges, and gives any maximum of the density on a bond between two like atoms of a non-metal or metalloid to those atoms.", "Electrons between the atoms, as in an electride, count as an atom's unless the density has a maximum there.", "The values leave out spin–orbit coupling."], "caution": "The crystal's structure or ground state is in some doubt; see the notes after the results.", "values": {"mean_charges_e": {"Sr": 1.31, "La": 1.29, "Sn": -1.3}, "mean_basin_volumes_Å3": {"Sr": 21.6, "La": 28.7, "Sn": 41.2}}, "structure": {"cell": {"a": 4.456, "b": 6.507, "c": 9.156}, "sites": [["Sr", "2a", 0, 0.1281, 0], ["La", "2b", 0.5, 0.3615, 0.3657], ["Sn", "2a", 0, 0.4033, 0.6433], ["Sn", "2b", 0.5, 0.122, 0.7191]], "relaxed_in": "r²SCAN", "starting_structure": "a calculated one from the Alexandria database"}, "ground_state": {"method": "r²SCAN", "program": "our DFT code", "energy_above_hull_meV_per_atom": 43, "magnetic_order": "ferromagnetic"}, "notes_on_the_results": {"notes": ["The remaining notes are on the crystal's structure and ground state.", "DFT often gives a metal weak moments that the real one lacks, so this one's may not be real."]}, "run_times": {"this_property": ["Our DFT code, r²SCAN single point with Bader charges (8 atoms, 320 k-points, spin-polarised): 56 s on 16 vCPUs (AMD EPYC)."]}}